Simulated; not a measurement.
{"title": "The residual resistivity of NiSi (MnP type) with C between the sites (begun at the place that a learned potential chose), 12.0 for each 100 of all its sites", "composition, at.%": {"Ni": 44.7, "Si": 44.7, "C": 10.7}, "the perfect crystal": "NiSi (MnP type), Pnma (62)", "series": ["The residual resistivity of NiSi (MnP type) with C between the sites (begun at the place that a learned potential chose)", "The residual resistivity of NiSi (MnP type) with defects, about 12 for each 100 of all the crystal's sites", "The residual resistivity of conductors with C between the sites, about 12 for each 100 of all the crystal's sites"], "method": "The Kubo–Greenwood formula, summed by our own script on the levels and velocities of plane-wave PAW DFT in VASP 6.6.1, in r²SCAN, PBEsol and LDA, all on structures that PBEsol relaxed at 520 eV on 2×2×2 k-points. Each method has one self-consistent run on each cell, on 8 other inequivalent k-points, at 400 eV, with a Gaussian smearing of 0.1 eV and the PBE PAW datasets C, Si and Ni. These cells have no spin, since PBEsol, begun with parallel moments, had kept none over 0.15 μB by the end of its relaxation, though its iterations can lose weak ones. A periodic cell conducts perfectly by itself, so each one's conductivity, as a mean over directions, was summed with an added scattering rate η of 0.1 to 0.5 eV (a Lorentzian's half width), and fitted to 1/(ρ + aη) + cη. The result is the cells' mean ρ, and the extrapolation is our own. The atoms are at rest, so it leaves out phonons, as well as grain boundaries, surfaces, spin–orbit coupling and localisation beyond the cell.", "structures found by": "Three supercells of different shapes each had 96 Ni and 96 Si sites. In each, 23 C atoms were put at random, but at least 2.45 Å apart, on images of one place. That place is the lowest that the learned potential PET-MAD found for a lone one, by relaxing it from 8 holes and points between neighbours. Each guest's neighbours began displaced as the lone one's are, some by over 0.6 Å. Each cell was shaken and relaxed on PET-MAD, and PBEsol then relaxed its atoms and its cell. The disorder is frozen in, and wasn't annealed. We didn't calculate whether the crystal would hold so much, or would hold it in this form, so a real film may instead have other defects, clusters or a second phase.", "our tests": "We compared about 680 of our results with about 3 defects for each 100 sites, in PBEsol, with the dilute limit by another method and program, which they needn't match exactly. In hosts with ample carriers, about 530 defects with no spin gave a median of 0.99 times that limit, with four fifths between 0.78 and 1.22 times, and all between 0.3 and 2.5. Another 70 weak scatterers, whose limit is under 5 µΩ·cm, gave 0.8 to 2.3 times, and 34 that were run with spin 0.2 to 1.9. In semimetals and other hosts with few carriers, 46 gave 0.1 to 3.3 times. That leaves out the cases that we call unresolved and ten whose guests lay in another place, and no larger amount was compared. The functionals share these errors, so their spread is no bound on them.", "lab check": "This method narrowly passed its lab check on crystals. r²SCAN (or PBEsol, for three with moments) was off by a factor of 1.32 on average, where our limit for passing is 1.35, against the measured residual resistivities of 21 crystals with 2 to 26% of vacancies or solutes. It gave 0.6 to 1.3 times the measured value, but 3.5 times for one nitride whose perfect crystal is unstable. It put in the right order all ten pairs that differ only in amount, and whose measured values differ by over 20%. None had interstitials or exchanged atoms, and none was of NiAl, TiN, Ru, Mo, Rh or Ir.", "doubts": ["Some of these results are doubtful; see the notes after them."], "results": {"r²SCAN": {"the residual resistivity, in µΩ·cm": 209, "the same from each cell alone, µΩ·cm": [201, 224, 200], "the same from η of 0.2 to 0.6 eV, µΩ·cm": 209, "the same for the perfect crystal, which should give zero, µΩ·cm": 0.9, "states at the Fermi level, per eV and atom": 0.3, "the perfect crystal's states there": 0.26}, "PBEsol": {"the residual resistivity, in µΩ·cm": 199, "the same from each cell alone, µΩ·cm": [193, 211, 192], "the same from η of 0.2 to 0.6 eV, µΩ·cm": 199, "the same for the perfect crystal, which should give zero, µΩ·cm": 0.9, "states at the Fermi level, per eV and atom": 0.32, "the perfect crystal's states there": 0.27}, "LDA": {"the residual resistivity, in µΩ·cm": 197, "the same from each cell alone, µΩ·cm": [191, 210, 190], "the same from η of 0.2 to 0.6 eV, µΩ·cm": 197, "the same for the perfect crystal, which should give zero, µΩ·cm": 0.9, "states at the Fermi level, per eV and atom": 0.32, "the perfect crystal's states there": 0.27}}, "the methods' range, as % of their mean": 6, "the resistivity over the number of defects for each 100 of all the sites, µΩ·cm": {"r²SCAN": 17, "PBEsol": 17, "LDA": 16}, "each element's rough share of the states at the Fermi level within the atoms' spheres, in r²SCAN, %": {"Ni": 80, "Si": 15, "C": 5}, "cells with as many guests that began elsewhere (each has its own random arrangements)": {"begun at the place that a DFT search chose": {"r²SCAN": {"their mean energy over these cells', eV for each guest": 0.03, "the residual resistivity, in µΩ·cm": 199}, "PBEsol": {"their mean energy over these cells', eV for each guest": -0.04, "the residual resistivity, in µΩ·cm": 189}, "LDA": {"their mean energy over these cells', eV for each guest": -0.04, "the residual resistivity, in µΩ·cm": 187}}}, "the relaxed cells, in PBEsol": {"density, g/cm³": 5.78, "the perfect crystal's density, g/cm³": 6.09, "swelling over the perfect crystal with as many sites, % by volume (unsure by 0.5 points or more)": 8.9, "a guest's mean number of host atoms within 1.25 times its distance from the second nearest": {"Si": 3.2, "Ni": 2.1}, "the largest principal strain of any cell against the perfect crystal, at equal volumes, % (unsure by up to 2 points)": 3.5, "rms move of the atoms from their sites, Å": 0.49, "shortest and typical distance from an atom of the first element to the nearest of the second, Å": {"C–C": [2.7, 2.98], "C–Ni": [1.86, 1.96], "C–Si": [1.8, 1.87], "Ni–Ni": [2.32, 2.51], "Ni–Si": [2.14, 2.25], "Si–Si": [2.4, 2.65]}}, "the first cell": {"vectors, Å": [[-0.109, 6.669, -11.4], [-10.725, -6.749, -5.845], [-10.636, 6.768, 5.66]], "atoms, Å": [["C", -7.37, 5.97, -9.61], ["C", -12.98, 6.0, -4.08], ["C", -8.92, 4.04, -13.54], ["C", -5.72, 4.85, -11.98], ["C", -3.13, 4.2, -7.87], ["C", -10.56, 2.42, -4.94], ["C", -13.23, 2.57, -3.69], ["C", -5.11, -0.76, -5.07], ["C", -5.53, 4.39, -6.21], ["C", -7.93, 8.89, -9.32], ["C", -6.94, 5.99, -3.93], ["C", -12.4, 9.22, -4.1], ["C", -18.03, 5.92, -10.15], ["C", -8.55, 7.43, -1.62], ["C", -10.26, 2.42, 0.53], ["C", -4.28, 2.37, -4.35], ["C", -14.28, 4.4, 3.08], ["C", -15.36, 2.43, -10.52], ["C", -12.39, 5.85, 1.43], ["C", -12.75, 2.47, 1.98], ["C", -6.48, 7.46, -6.62], ["C", -11.65, 7.57, -6.42], ["C", -14.28, 4.55, -1.87], ["Si", -15.13, 0.57, -5.37], ["Si", -14.56, 2.55, -2.3], ["Si", -11.53, 2.04, -0.75], ["Si", -12.49, 0.79, -3.49], ["Si", -15.18, 0.74, 0.15], ["Si", -14.5, 9.13, -8.45], ["Si", -11.94, 9.39, -6.01], ["Si", -12.41, 7.36, -9.04], ["Si", -15.02, 4.19, -11.16], ["Si", -14.37, 5.95, -8.25], ["Si", -12.15, 5.8, -6.02], ["Si", -12.56, 4.17, -9.23], ["Si", -15.62, 4.13, -5.08], ["Si", -14.55, 6.2, -2.68], ["Si", -11.6, 5.74, -0.27], ["Si", -12.77, 4.33, -3.21], ["Si", -15.09, 4.4, 1.3], ["Si", -4.39, -0.9, -1.72], ["Si", -11.56, 12.71, -6.03], ["Si", -12.45, 4.37, 2.55], ["Si", -15.42, 7.73, -5.57], ["Si", -3.64, 2.48, -8.51], ["Si", -11.37, 8.98, -0.56], ["Si", -12.24, 7.56, -3.23], ["Si", -9.83, -2.58, -5.58], ["Si", -9.02, -0.88, -2.83], ["Si", -6.64, 6.46, -11.49], ["Si", -7.33, -2.58, -3.59], ["Si", -9.85, 0.91, -11.1], ["Si", -9.24, 2.56, -8.24], ["Si", -6.61, 2.91, -6.48], ["Si", -7.3, 0.95, -9.07], ["Si", -9.93, 0.79, -5.56], ["Si", -9.1, 2.45, -2.21], ["Si", -6.16, 2.65, -0.26], ["Si", -7.63, 0.95, -4.14], ["Si", -9.62, 7.8, -9.82], ["Si", -9.15, 9.15, -7.74], ["Si", -6.24, 9.16, -5.83], ["Si", -6.89, 7.56, -8.51], ["Si", -9.74, 4.16, -11.32], ["Si", -9.01, 5.72, -8.5], ["Si", -6.64, 5.8, -5.81], ["Si", -7.16, 4.12, -9.03], ["Si", -10.2, 4.17, -5.5], ["Si", -8.97, 5.75, -2.52], ["Si", -6.15, 5.51, -0.48], ["Si", -7.04, 4.23, -3.28], ["Si", -9.58, 4.14, 0.4], ["Si", -8.69, 5.71, 3.42], ["Si", -17.24, 5.8, -11.98], ["Si", -6.99, 3.89, 2.5], ["Si", -10.08, 7.39, -5.24], ["Si", -8.88, 9.21, -2.19], ["Si", -17.01, 2.67, -6.54], ["Si", -7.04, 7.51, -2.88], ["Si", -9.38, 7.36, 0.42], ["Si", -19.66, 2.53, -2.67], ["Si", -16.98, 2.58, -0.82], ["Si", -17.85, 0.69, -3.56], ["Si", -9.69, 10.63, -5.07], ["Si", -19.87, 5.88, -8.15], ["Si", -17.18, 6.11, -6.32], ["Si", -17.84, 4.38, -9.09], ["Si", -4.47, 0.94, -5.53], ["Si", -3.5, 2.32, -2.55], ["Si", -11.65, -4.32, -6.46], ["Si", -1.52, 0.65, -3.26], ["Si", -4.2, 1.02, 0.49], ["Si", -14.17, 2.61, -13.93], ["Si", -11.72, 2.61, -12.15], ["Si", -12.39, 0.83, -14.89], ["Si", -4.52, 4.44, -10.64], ["Si", -3.57, 5.97, -8.13], ["Si", -11.59, -0.84, -11.98], ["Si", -1.55, 4.13, -8.88], ["Si", -4.06, 4.09, -5.14], ["Si", -14.22, -1.02, -8.19], ["Si", -11.73, -0.91, -6.51], ["Si", -12.26, -2.66, -9.32], ["Si", -14.88, -2.6, -5.43], ["Si", -14.38, -0.87, -2.67], ["Si", -11.7, 5.9, -11.95], ["Si", -12.45, -2.45, -3.58], ["Si", -14.84, 0.7, -11.12], ["Si", -14.41, 2.45, -8.25], ["Si", -11.9, 2.49, -6.47], ["Si", -12.44, 0.85, -9.24], ["Si", -9.79, -5.65, -5.42], ["Si", -9.23, 2.32, -14.15], ["Si", -6.64, 2.39, -12.02], ["Si", -17.91, 7.58, -9.28], ["Si", -9.76, -2.52, -10.98], ["Si", -9.1, -0.79, -8.2], ["Si", -6.4, -0.86, -6.49], ["Si", -17.94, 4.31, -3.64], ["Ni", -16.07, 0.69, -2.02], ["Ni", -14.01, 2.54, -5.44], ["Ni", -11.16, 2.71, -3.14], ["Ni", -13.41, 0.64, -1.26], ["Ni", -16.15, 7.66, -7.8], ["Ni", -13.87, 2.52, 0.43], ["Ni", -10.85, 2.9, 2.33], ["Ni", -13.59, 7.67, -6.99], ["Ni", -16.05, 4.54, -7.43], ["Ni", -13.52, 5.85, -10.5], ["Ni", -10.92, 5.69, -9.85], ["Ni", -13.41, 4.19, -7.15], ["Ni", -16.21, 4.2, -2.28], ["Ni", -14.34, 5.78, -5.54], ["Ni", -10.94, 5.67, -3.9], ["Ni", -12.69, 3.82, -1.08], ["Ni", -5.71, 3.74, -13.65], ["Ni", -13.82, 5.62, -0.1], ["Ni", -10.35, 5.72, 1.89], ["Ni", -13.22, 11.32, -6.64], ["Ni", -5.48, 1.14, -7.61], ["Ni", -14.02, 9.37, -5.14], ["Ni", -10.45, 9.07, -3.73], ["Ni", -13.36, 7.81, -1.31], ["Ni", -10.89, 4.31, -13.45], ["Ni", -8.29, -0.96, -5.03], ["Ni", -6.18, -0.56, -3.41], ["Ni", -7.6, 4.44, -12.29], ["Ni", -10.77, 0.85, -7.73], ["Ni", -8.27, 2.54, -10.43], ["Ni", -5.69, 2.46, -9.84], ["Ni", -8.05, 0.9, -6.87], ["Ni", -10.66, 0.47, -2.13], ["Ni", -8.32, 2.88, -4.85], ["Ni", -6.01, 2.27, -3.52], ["Ni", -7.73, 0.67, -1.87], ["Ni", -10.48, 7.21, -7.87], ["Ni", -8.24, 2.09, 0.05], ["Ni", -5.06, 2.64, 1.85], ["Ni", -8.4, 7.23, -6.65], ["Ni", -10.91, 4.29, -7.67], ["Ni", -8.86, 6.25, -11.17], ["Ni", -5.33, 6.27, -9.51], ["Ni", -8.44, 4.24, -6.99], ["Ni", -10.47, 4.44, -1.67], ["Ni", -8.66, 5.53, -4.76], ["Ni", -5.02, 5.82, -3.9], ["Ni", -7.88, 4.19, -1.18], ["Ni", -10.62, 10.98, -7.14], ["Ni", -7.92, 5.54, 1.22], ["Ni", -16.11, -1.12, -4.09], ["Ni", -7.85, 10.64, -6.63], ["Ni", -10.63, 7.19, -1.67], ["Ni", -8.03, 9.25, -4.36], ["Ni", -16.53, 2.57, -8.96], ["Ni", -17.86, 0.71, -5.99], ["Ni", -10.45, 7.48, 3.89], ["Ni", -18.83, 2.62, -4.84], ["Ni", -16.32, 2.2, -4.25], ["Ni", -18.6, 1.0, -1.41], ["Ni", -21.19, 4.11, -7.53], ["Ni", -19.6, 5.83, -11.44], ["Ni", -16.01, 5.82, -9.81], ["Ni", -18.69, 4.31, -6.94], ["Ni", -5.19, 1.13, -1.61], ["Ni", -2.34, 2.25, -4.61], ["Ni", -21.3, 2.34, -4.2], ["Ni", -2.58, 0.68, -1.15], ["Ni", -4.8, 7.72, -7.5], ["Ni", -13.27, -4.22, -4.82], ["Ni", -10.83, -4.08, -4.17], ["Ni", -13.18, 0.79, -12.68], ["Ni", -5.16, 4.12, -8.12], ["Ni", -2.72, 6.0, -10.29], ["Ni", -10.86, -0.93, -15.38], ["Ni", -2.11, 4.0, -6.28], ["Ni", -5.11, 3.96, -1.83], ["Ni", -13.3, -0.92, -10.42], ["Ni", -10.77, -0.8, -9.77], ["Ni", -13.25, -2.73, -7.09], ["Ni", -16.07, 4.09, -13.22], ["Ni", -13.38, -0.84, -4.89], ["Ni", -10.84, -0.9, -4.31], ["Ni", -13.34, 4.34, -12.71], ["Ni", -15.84, 0.64, -7.51], ["Ni", -13.33, 2.51, -10.57], ["Ni", -10.84, 2.62, -9.9], ["Ni", -13.35, 0.72, -7.04], ["Ni", -10.76, 0.86, -13.33], ["Ni", -8.12, -4.21, -4.93], ["Ni", -16.25, 2.43, 1.36], ["Ni", -8.22, 0.81, -12.72], ["Ni", -10.66, -2.6, -7.74], ["Ni", -8.24, -0.69, -10.46], ["Ni", -16.36, 6.15, -4.08], ["Ni", -8.04, -2.55, -7.04]]}, "notes_on_the_results": {"doubts": ["In the relaxation up to 16% of a cell's atoms on sites moved by over 0.6 Å, so the lattice has partly rebuilt itself, and the name says only how it began.", "A cell changed its shape by 3%, which a film's surroundings might not allow."]}, "run_times": ["relaxations with the learned potential PET-MAD, and not DFT, 5 runs (57 to 215 atoms): 35 to 229 s each on 4 vCPUs (AMD EPYC).", "PBEsol test for moments, in VASP, 4 runs (192 to 215 atoms): 892 to 8,828 s each on 32 vCPUs (AMD EPYC).", "PBEsol relaxation, in VASP, 9 runs (192 to 215 atoms): 943 to 11,756 s each on 32 vCPUs (AMD EPYC, Intel Xeon).", "r²SCAN single point with optical matrix elements, in VASP, 6 runs (192 to 215 atoms): 1,373 to 3,718 s each on 32 vCPUs (AMD EPYC, Intel Xeon).", "PBEsol single point with optical matrix elements, in VASP, 6 runs (192 to 215 atoms): 1,057 to 2,583 s each on 32 vCPUs (AMD EPYC, Intel Xeon).", "LDA single point with optical matrix elements, in VASP, 6 runs (192 to 215 atoms): 983 to 2,991 s each on 32 vCPUs (AMD EPYC)."]}